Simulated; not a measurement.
{"title": "Oxidant's insertion, on α-cristobalite SiO₂(101) with 4.9 single silanols per nm²: first RuCp₂ binds at O–H and loses Cp as CpH; and in this step O₃ adds across a C–C bond of the grafted group's Cp", "sort": "oxidant's insertion", "process": "Steps of this sort occur in a co-reactant's half-cycle of atomic layer deposition. These molecules and this surface are one of many combinations that were calculated for comparison, and need not be a working process.", "equation": "O–Ru(C₅H₅)* + O₃ → O–Ru(C₅H₅O₃)*", "notation": "A star marks what is bound to the surface. The atoms before a grafted atom count the surface's hydrogens that its ligands have taken, and it may be bonded to more. Cp is cyclopentadienyl.", "surface": "α-cristobalite SiO₂(101) with 4.9 single silanols per nm², carrying the product of O–H* + RuCp₂ → O–Ru(C₅H₅)* + CpH. Its Ru atom is bonded to one O and one OH of the face's own", "molecules": ["RuCp₂, bis(cyclopentadienyl)ruthenium", "O₃, ozone"], "series": [{"series": "on α-cristobalite SiO₂(101) with 4.9 single silanols per nm²: first M(C₅H₅)₂ binds at O–H and loses Cp as CpH; and in this step O₃ adds across a C–C bond of the grafted group's Cp", "what_changes": "the central atom M", "here": "Ru"}], "method": {"slab": "The slab was cut from the bulk crystal, with two sheets of tetrahedra. Its lowest layers are held at the bulk's places, and their cut bonds are capped with H. Its top was annealed with the learned potential PET-MAD-S 1.6, and r²SCAN+rVV10 then chose among several forms. The cell has r²SCAN+rVV10's own lattice constants. For this record DFT relaxed all but the 40 held atoms of the slab's 122 (RuSi₃₂C₅H₂₀O₆₄), in a periodic cell of 12.86 by 12.86 Å at 99° (1.63 nm²) that is 27.5 Å high.", "dft": "Plane-wave PAW DFT in our DFT code, with a cutoff of 540 eV (around which the plane waves fade out), the Γ point alone, Gaussian smearing of 0.01 eV and a dipole correction. Each gas is one molecule in a box, at the same cutoff. Structures were converged on r²SCAN+rVV10's own forces, to 0.03 eV/Å unless a doubt says otherwise, by our optimiser, in which a learned potential only chooses the next point. Each energy is then a single point with a search for lower electronic states, magnetic ones included. The values in HSE06-D3(BJ), rev-vdW-DF2 and RPBE are such single points on r²SCAN+rVV10's structures, and not those methods' own minima or saddles. RPBE has no dispersion term, so can put a state that dispersion binds, as it does a large adsorbed molecule, far too high.", "search": "Paths were searched with the potential PET-MAD (PET-MAD-S 1.6, learned from r²SCAN without spin), with D3(BJ) added. From 5 choices of reacting atoms it relaxed 224 poses with the bonds half made, tried to climb from 32 of them to saddles, and drove the bonds from 20 other starts, and found 17 paths, repeats included. A second learned potential made 158 further searches for saddles and relaxed 200 poses of the adsorbed gas. The path that is given began as the second potential's proposal. 8 of the lowest paths were then tried in DFT. The record gives one that runs downhill from the gas if there is one, and otherwise the lowest, preferring those without side reactions. Each saddle has a negative curvature in DFT, and was followed down on both sides. A lower path, or another reaction altogether, may exist. Any barrier between the gas and the path's start wasn't searched for in DFT.", "zero_point_terms": "They are harmonic, from the vibrations of 12 atoms at and around the reacting bonds, with all the others held. Each is for r²SCAN+rVV10's own states, and needn't suit a method whose value is between others.", "warnings": "The optimiser's points go through the program's interface for dynamics, which can warn of a trajectory's energy whenever the search jumps to an unrelated structure. A real change of electronic state at a given structure shows against its single point, and is then listed as a doubt."}, "known_errors": ["This sort of step hasn't been checked against measurements. Where 17 of our saddles' energies from the gas were set against experiments, mostly for small molecules on silicon and metals, r²SCAN+rVV10 was off by 0.38 eV on average (70% of their mean size), and too low in 16. On the same structures the error was 0.30 eV (55%) in rev-vdW-DF2, 0.28 eV (51%) in RPBE.", "In 97 random steps of this kind, searched with one potential, a second search with twice the tries found a path more than 0.1 eV lower, or one with no barrier, in 16, where barriers averaged 0.9 eV. Three slower ones hadn't ended, and neither search can find a mechanism that wasn't among its routes.", "On our structures, mostly of non-metals, VASP's single points repeated 133 of r²SCAN+rVV10's barriers to 0.008 eV on average (1% of their mean size), and 159 reaction energies to 0.012 eV (1%). A finer k-mesh moved such values by under 0.01 eV on average (under 1%), and by 0.17 eV at most.", "Energies are electronic ones, extrapolated to no smearing, with no zero-point, thermal or entropy terms and no spin–orbit coupling. They hold for this slab and coverage, and the slab's size wasn't varied for this case."], "doubts": ["Ozone is partly a diradical, which one determinant describes poorly, so its barriers are less sure than the others'.", "Some of these results are doubtful; see the notes after them."], "reacting_bonds": {"site_and_mechanism": "across two of the ring's carbons", "bonds_to_form": ["C113–O123", "C114–O125"], "bonds_free_to_break_or_stay": ["Ru112–C113", "Ru112–C114"]}, "outcome": "Two saddles were found on the path.", "values": [{"quantity": "barrier"}, {"quantity": "saddle's energy from the gas"}, {"quantity": "reverse barrier"}, {"quantity": "adsorption energy, with the surface already a radical", "definition": "The energy of the path's start less that of the reactants apart. In that state the surface already has unpaired spins, so the gas isn't merely adsorbed. Only places near the reacting sites were searched.", "eV": {"r²SCAN+rVV10": -1.19, "HSE06-D3(BJ)": -0.93, "rev-vdW-DF2": -0.96, "RPBE": -0.44}, "agreement": "The slab's 3 methods with dispersion agree on the sign, and span 0.26 eV, or 22% of r²SCAN+rVV10's value. RPBE, without dispersion, has the same sign as r²SCAN+rVV10.", "zero_point_term_to_add_eV": {"r²SCAN+rVV10": 0.06}}, {"quantity": "reaction energy", "definition": "The energy of the path's end less that of the reactants apart. It's negative where the step releases energy. The product is the minimum in which this path ends, and may not be the lowest.", "eV": {"r²SCAN+rVV10": -1.42, "HSE06-D3(BJ)": -1.45, "rev-vdW-DF2": -0.85, "RPBE": -0.24}, "agreement": "The slab's 3 methods with dispersion agree on the sign, and span 0.60 eV, or 42% of r²SCAN+rVV10's value. RPBE, without dispersion, has the same sign as r²SCAN+rVV10.", "zero_point_term_to_add_eV": {"r²SCAN+rVV10": 0.14}}], "notes": ["A separate search over sites and conformers found no product of this equation alone that lies more than 0.05 eV below this path's.", "rev-vdW-DF2's values are less sure, since the program warned of the path's start and saddle 1 (changed order, changed spin).", "RPBE's values are less sure, since the program warned of saddle 1 (changed spin)."], "states": {"about": "All of these are r²SCAN+rVV10's, unless a key names another method. An atom's number is its place in the cell, and a bonded neighbour is any atom within about 1.3 times the sum of the covalent radii, which at a saddle can be a mere contact. Energies count from the surface before the step, with any arriving gas far away. An imaginary wavenumber is from DFT's curvature along a direction that the optimiser's model gave, so its size is a lower limit. Stiff vibrations are the harmonic ones above 1300 cm⁻¹, of the atoms around the reacting bonds alone. Atoms' moments are Hirshfeld's. A slab's gap and edges are those of the whole thin slab at its k-points, surface states and underside included, so they aren't the material's own. Where a molecule has no bound empty level, its LUMO is a state of its box. The dipole is the whole cell's, and is positive where its positive end is on top.", "in_order": [{"state": "the surface before the step", "is": "a minimum", "lengths_Å": {"Ru112–C113": 2.08, "Ru112–C114": 2.08}, "stiff_vibrations_per_cm": [1328, 1391, 1393, 3201, 3210, 3216, 3227], "bonded_neighbours_Å": {"Ru112": "O98 2.06, O104 2.29, C113 2.08, C115 2.08, C114 2.08, C116 2.11, C117 2.13", "C113": "H118 1.08, C117 1.44, C114 1.44, Ru112 2.08", "C114": "H119 1.08, C115 1.43, C113 1.44, Ru112 2.08"}, "bader_charges_e": {"Ru112": 0.86, "C113": -0.08, "C114": -0.09}, "gap_eV": {"r²SCAN+rVV10": 2.28, "HSE06-D3(BJ)": 3.66}, "band_edges_from_the_vacuum_eV": {"r²SCAN+rVV10": {"highest_filled": -4.69, "lowest_empty": -2.41}, "HSE06-D3(BJ)": {"highest_filled": -5.5, "lowest_empty": -1.84}}, "dipole_e_Å": 0.3}, {"state": "the arriving gas", "is": "a molecule of O₃", "bonded_neighbours_Å": {"O123": "O124 1.27", "O125": "O124 1.27"}, "bader_charges_e": {"O123": -0.1, "O125": -0.1}, "moments_muB": {"molecule": 0.0, "O123": 0.34, "O125": -0.34}, "homo_lumo_gap_eV": {"r²SCAN+rVV10": 2.37, "HSE06-D3(BJ)": 4.42}}, {"state": "the path's start", "is": "a minimum", "energy_eV": -1.19, "lengths_Å": {"C113–O123": 4.15, "C114–O125": 5.28, "Ru112–C113": 2.16, "Ru112–C114": 2.13}, "stiff_vibrations_per_cm": [1338, 1404, 1418, 3160, 3220, 3233, 3247], "bonded_neighbours_Å": {"Ru112": "O98 1.90, O104 2.22, C115 2.10, C114 2.13, C116 2.14, C113 2.16, C117 2.21", "C113": "H118 1.08, C117 1.42, C114 1.43, Ru112 2.16", "C114": "H119 1.08, C115 1.43, C113 1.43, Ru112 2.13", "O123": "O124 1.32", "O125": "O124 1.36"}, "bader_charges_e": {"Ru112": 1.14, "C113": -0.07, "C114": -0.08, "O123": -0.39, "O125": -0.48, "sum over the atoms from the gas": -0.8}, "moments_muB": {"cell": 1.98, "Ru112": 0.76, "O124": 0.39, "O123": 0.33, "O125": 0.24}, "gap_eV": {"r²SCAN+rVV10": 0.03, "HSE06-D3(BJ)": 1.59}, "dipole_e_Å": 0.44}, {"state": "saddle 1", "is": "a saddle", "energy_eV": -0.42, "lengths_Å": {"C113–O123": 2.18, "C114–O125": 2.8, "Ru112–C113": 2.34, "Ru112–C114": 2.14}, "angles_deg": {"Ru112–C113–O123": 160, "Ru112–C114–O125": 168}, "imaginary_wavenumber_per_cm": 110, "stiff_vibrations_per_cm": [1331, 1393, 1411, 3223, 3228, 3237, 3276], "bonded_neighbours_Å": {"Ru112": "O98 1.97, O104 2.29, C115 2.09, C114 2.14, C116 2.14, C117 2.22, C113 2.34", "C113": "H118 1.08, C117 1.43, C114 1.43, Ru112 2.34", "C114": "H119 1.08, C115 1.43, C113 1.43, Ru112 2.14", "O123": "O124 1.38", "O125": "O124 1.30"}, "bader_charges_e": {"Ru112": 1.0, "C113": 0.06, "C114": -0.06, "O123": -0.43, "O125": -0.27, "sum over the atoms from the gas": -0.63}, "moments_muB": {"cell": -2.0, "Ru112": -1.05, "O125": -0.46, "O124": -0.33, "O98": -0.11}, "gap_eV": {"r²SCAN+rVV10": 0.74, "HSE06-D3(BJ)": 1.88}, "dipole_e_Å": -0.02}, {"state": "intermediate 1", "is": "a minimum", "energy_eV": -0.98, "lengths_Å": {"C113–O123": 1.42, "C114–O125": 4.01, "Ru112–C113": 2.58, "Ru112–C114": 2.09}}, {"state": "saddle 2", "is": "a saddle", "energy_eV": -0.6, "lengths_Å": {"C113–O123": 1.45, "C114–O125": 2.08, "Ru112–C113": 2.62, "Ru112–C114": 2.32}, "angles_deg": {"Ru112–C113–O123": 165, "Ru112–C114–O125": 165}, "imaginary_wavenumber_per_cm": 475, "stiff_vibrations_per_cm": [1321, 1342, 1360, 3119, 3194, 3207, 3228], "bonded_neighbours_Å": {"Ru112": "O98 2.00, O104 2.34, C115 2.09, C116 2.12, C117 2.15, C114 2.32", "C113": "H118 1.09, O123 1.45, C117 1.51, C114 1.52", "C114": "H119 1.08, C115 1.43, C113 1.52, Ru112 2.32", "O123": "C113 1.45, O124 1.47", "O125": "O124 1.33"}, "bader_charges_e": {"Ru112": 0.98, "C113": 0.48, "C114": 0.01, "O123": -0.52, "O125": -0.36, "sum over the atoms from the gas": -0.88}, "moments_muB": {"cell": -2.0, "Ru112": -1.51, "O125": -0.2, "O124": -0.13}, "gap_eV": {"r²SCAN+rVV10": 0.73, "HSE06-D3(BJ)": 1.57}, "dipole_e_Å": 0.03}, {"state": "the path's end", "is": "a minimum", "energy_eV": -1.42, "lengths_Å": {"C113–O123": 1.44, "C114–O125": 1.45, "Ru112–C113": 2.82, "Ru112–C114": 2.8}, "stiff_vibrations_per_cm": [1321, 1327, 1349, 3107, 3125, 3167, 3171], "bonded_neighbours_Å": {"Ru112": "O98 2.03, O104 2.38, C116 2.07, C115 2.08, C117 2.14", "C113": "H118 1.09, O123 1.44, C117 1.51, C114 1.56", "C114": "H119 1.09, O125 1.45, C115 1.50, C113 1.56", "O123": "O124 1.44, C113 1.44", "O125": "C114 1.45, O124 1.45"}, "bader_charges_e": {"Ru112": 0.96, "C113": 0.48, "C114": 0.46, "O123": -0.52, "O125": -0.56, "sum over the atoms from the gas": -1.13}, "moments_muB": {"cell": -2.0, "Ru112": -1.81}, "gap_eV": {"r²SCAN+rVV10": 1.47, "HSE06-D3(BJ)": 3.02}, "dipole_e_Å": 0.03}]}, "structures": {"about": "Positions in Å of the reacting groups and the atoms that hold them, with the vacuum along +z. The slab is periodic in its plane, so two bonded atoms may be printed a cell apart. The minima and saddles are r²SCAN+rVV10's.", "the path's start": "O98 1.58 11.30 13.78; O104 4.71 11.38 14.07; Ru112 2.86 10.63 15.02; C113 3.05 8.62 15.80; C114 1.72 9.12 16.01; C115 1.82 10.30 16.81; C116 3.22 10.50 17.12; C117 3.95 9.45 16.52; H118 3.32 7.78 15.18; H119 0.81 8.69 15.60; O123 -0.82 7.10 15.80; O124 -1.96 7.72 15.59; O125 -3.01 6.88 15.32", "saddle 1": "O98 1.53 11.53 13.63; O104 4.61 11.40 14.13; Ru112 2.63 10.58 14.96; C113 2.16 8.34 15.45; C114 1.04 9.23 15.43; C115 1.22 10.22 16.45; C116 2.53 10.02 17.02; C117 3.12 8.91 16.34; H118 2.41 7.64 14.67; H119 0.19 9.14 14.78; O123 1.13 6.58 16.22; O124 0.21 7.06 17.14; O125 -0.86 7.54 16.58", "saddle 2": "O98 1.49 11.49 13.68; O104 4.64 11.44 14.16; Ru112 2.65 10.61 15.06; C113 2.54 8.03 15.52; C114 1.24 8.81 15.47; C115 1.28 9.86 16.44; C116 2.58 9.88 17.05; C117 3.40 9.01 16.28; H118 2.94 7.78 14.54; H119 0.53 8.77 14.65; O123 2.41 6.72 16.14; O124 1.28 6.85 17.07; O125 0.24 7.21 16.32", "the path's end": "O98 1.43 11.54 13.69; O104 4.65 11.40 14.13; Ru112 2.60 10.70 15.12; C113 2.48 7.92 15.62; C114 1.01 8.45 15.62; C115 1.12 9.79 16.28; C116 2.36 9.88 17.01; C117 3.25 9.03 16.29; H118 2.87 7.61 14.65; H119 0.53 8.46 14.64; O123 2.40 6.70 16.38; O124 1.30 6.96 17.27; O125 0.29 7.43 16.35"}, "notes_on_the_results": {"doubts": ["In the path's start the surface's own atoms have moments of 1.1 μB in all, where they had almost none. So an electron has already passed, or a bond has opened, and any value that counts from that state isn't from the unreacted gas.", "One of the potential's lowest adsorbed complexes reacted as DFT relaxed it, by this step or another, so there may be a way with no barrier, or a deeper well before the saddle.", "The total spin changes between the reactants apart and the path's start. The crossing between the spin states wasn't calculated, and may lie higher or slow the step.", "The program warned of the electronic state or energy of saddle 1 (changed spin)."]}, "run_times": ["search for the lowest product with the learned potential PET-MAD and D3(BJ), 2 runs (125 to 133 atoms): 632 to 969 s each on 16 vCPUs (AMD EPYC).", "first guesses at the step's saddles with the learned potential PET-MAD and D3(BJ), 2 runs (125 to 133 atoms): 364 to 434 s each on 16 vCPUs (AMD EPYC, Intel Xeon).", "relaxations with a learned potential, and not DFT, 3 runs (122 to 125 atoms): 27 to 44 s each on one shared H100.", "checks of the proposed structures with the learned potential PET-MAD and D3(BJ), 3 runs (125 to 133 atoms): 43 to 333 s each on 8 vCPUs (AMD EPYC, Intel Xeon).", "r²SCAN+rVV10 relaxation in our DFT code, with the learned potential PET-MAD choosing the steps, 23 runs (112 to 125 atoms): 32 to 2,403 s each on 16 vCPUs (AMD EPYC, AMD EPYC 9755, Intel Xeon).", "r²SCAN+rVV10 single point in our DFT code, with a search for lower electronic states, 31 runs (112 to 125 atoms): 43 to 651 s each on 16 vCPUs (AMD EPYC, Intel Xeon, Intel Xeon 6975P-C).", "r²SCAN+rVV10 relaxation of a molecule in our DFT code, with the learned potential PET-MAD choosing the steps, 3 runs (3 to 21 atoms): 18 to 55 s each on 8 vCPUs (AMD EPYC).", "r²SCAN+rVV10 single point of a molecule in our DFT code, with a search for lower electronic states, 3 runs (3 to 21 atoms): 31 to 69 s each on 8 vCPUs (AMD EPYC).", "search for the step's paths with the learned potential PET-MAD and D3(BJ) (125 atoms): 4,038 s on 16 vCPUs (AMD EPYC).", "searches for saddles and their ends with a learned potential, and not DFT, 3 runs (125 atoms): 20 to 265 s each on one shared H100.", "turning groups about their bonds, with no energies: 2 s on 4 vCPUs (AMD EPYC).", "r²SCAN+rVV10 search for saddles and their ends in our DFT code, with the learned potential PET-MAD choosing the steps, 2 runs (125 atoms): 9,631 to 28,910 s each on 16 vCPUs (AMD EPYC, Intel Xeon).", "rev-vdW-DF2 single point of a molecule in our DFT code, with a search for lower electronic states (3 atoms): 19 s on 8 vCPUs (AMD EPYC).", "RPBE single point of a molecule in our DFT code, with a search for lower electronic states (3 atoms): 10 s on 8 vCPUs (AMD EPYC).", "HSE06-D3(BJ) single point of a molecule in our DFT code, with a search for lower electronic states (3 atoms): 12 s on 8 vCPUs (AMD EPYC).", "rev-vdW-DF2 single point in our DFT code, with a search for lower electronic states (122 atoms): 55 s on 16 vCPUs (AMD EPYC).", "RPBE single point in our DFT code, with a search for lower electronic states (122 atoms): 35 s on 16 vCPUs (AMD EPYC).", "HSE06-D3(BJ) single point in our DFT code, with a search for lower electronic states (122 atoms): 17 s on one H100.", "rev-vdW-DF2 single points on 4 structures in our DFT code, with a search for lower electronic states (125 atoms): 855 s on 16 vCPUs (Intel Xeon).", "RPBE single points on 4 structures in our DFT code, with a search for lower electronic states (125 atoms): 707 s on 16 vCPUs (Intel Xeon).", "HSE06-D3(BJ) single points on 4 structures in our DFT code, with a search for lower electronic states (125 atoms): 82 s on one H100.", "r²SCAN+rVV10 force constants by finite differences in our DFT code, 5 runs (122 to 125 atoms): 676 to 2,628 s each on 16 vCPUs (AMD EPYC, AMD EPYC 9755, Intel Xeon).", "r²SCAN+rVV10 force constants by finite differences in our DFT code (3 atoms): 103 s on 8 vCPUs (AMD EPYC)."]}